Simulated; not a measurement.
{"formula": "Sr2SnO4", "space_group": "Pbam", "property": "large polarons", "method": {"name": "r²SCAN, by Fröhlich's model and Feynman's solution of it, from the band masses, the Born charges and the vibrations at Γ", "program": "dft", "known_error": "In our tests on six simple semiconductors and halides, the electrons' coupling lay within 20% of the value that follows from measurements in five (listed by Devreese, arXiv:cond-mat/0004497) and was half of it in CuCl (whose measured phonon we took from memory), and holes, edges of d or f bands and compounds of Pb, Bi or Po weren't tested."}, "notes": ["Spin–orbit coupling is left out. Where an edge is made of the levels of Sn, other than s levels, it can change that carrier's mass severalfold, and the other values change with the mass.", "Masses are in electron masses, at the polar phonons' energy from each band edge, and α is the Fröhlich coupling. The model leaves out short-range forces, which can trap a carrier whatever its α.", "Here k is in the reciprocal vectors of the cell that is given.", "The remaining notes are on the crystal's structure and ground state.", "The gap in r²SCAN is typically 20 to 30% too narrow, by our tests."], "structure": {"cell": {"a": 6.088, "b": 10.101, "c": 3.371}, "sites": [["Sr", "4g", 0.0705, 0.3199, 0], ["Sn", "2b", 0, 0, 0.5], ["O", "4g", 0.2133, 0.0499, 0], ["O", "4h", 0.1289, 0.8154, 0.5]], "relaxed_in": "r²SCAN", "starting_structure": "a calculated one from the Alexandria database"}, "values": {"electron_frohlich_coupling": 1.76, "electron_polaron_binding_meV": 108, "electron_polaron_mass_m_e": 0.53, "hole_frohlich_coupling": 6.6, "hole_polaron_binding_meV": null, "hole_polaron_mass_m_e": null, "mean_longitudinal_polar_phonon_meV": 60}, "ground_state": {"method": "r²SCAN", "program": "dft", "energy_above_hull_meV_per_atom": 36, "magnetic_order": "none"}, "notes_on_the_results": {"notes": ["ε∞ is 3.68 and ε₀ is 11.8, and 1/ε∞ − 1/ε₀, as a mean over directions, is 0.186. The longitudinal polar modes that screen most lie between 38 and 77 meV.", "Electrons, at Γ: the conductivity mass is 0.38, and α uses ⟨√m⟩² = 0.38. Summed over the polar modes, α is 1.76, and with a mean phonon of 60 meV the length √(ħ/2mω) is 12.9 Å. The polaron is bound by 108 meV, and its mass is 0.53.", "Holes, at the zone-boundary point k = (0, 0, 0.5): the conductivity mass is 4.1, and α uses ⟨√m⟩² = 5.3, over 2 bands. Summed over the polar modes, α is 6.60, and with a mean phonon of 60 meV the length √(ħ/2mω) is 3.5 Å. The polaron is bound by 448 meV, and its mass is 96. With the band's anisotropy, the coupling is taken to add to the polaron's mass as α = 7.61 would in a round band. The bands' mixing, which is left out, would make the polaron heavier. By direction and band, the masses run from about 2.6 to 59 or more, so one mass stands for them only roughly. The polaron's binding and mass count as no value, since so strongly coupled a carrier may well trap itself and hop, which a large polaron's model doesn't describe. Another valley at Γ, 0.12 eV further from the gap, is left out.", "The remaining notes are on the crystal's structure and ground state.", "The crystal lies 36 meV per atom above another structure of this formula, one from the Materials Project in space group P4_2/ncm."]}, "run_times": {"this_property": ["r²SCAN DFPT Γ-point phonons, permittivity and Born charges with their ground state (14 atoms, 48 k-points, further k-points of its own for the field's response): 49 s on 16 vCPUs (Intel Xeon).", "r²SCAN single point with band energies, 5 runs (14 atoms, 48 k-points): from 13 s (bands at 14 k-points) to 30 s (bands at 56 k-points) on 4 vCPUs (Intel Xeon), summing to 94 s.", "Together these used 19 vCPU-minutes."]}}